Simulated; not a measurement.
{"formula": "K2HgSnS4", "space_group": "C2", "property": "orbital make-up of the electronic states", "method": {"name": "r²SCAN+rVV10, with Löwdin's projections of the states", "program": "our DFT code", "known_error": "In our tests on 61 crystals, our DFT code and VASP agreed within 0.05 eV on a centre and 1 point on a share nine times in ten, but another choice of orbitals often changes a share by 10 to 60% of itself, and typically moves a centre by 0.1 eV, or by 0.3 for an early metal's d and 0.7 for a metal's p."}, "notes": ["Our DFT code projects the states on free atoms' orbitals, made orthogonal by Löwdin's method, and our own script averages over energy, so counts and shares are approximate.", "A shell's centre is the mean energy of the middle 80% of its filled states, over all its element's atoms, and its marks are the means around their 10% and 90% points. Its count includes its share of the bonds, so a formally empty shell has one too.", "Energies are from the valence-band top, and states are counted down to −17 eV. A shell may have gaps between its marks, so its centre is a mean and needn't be a level. Weight in a distant band can pull a mark far out, and the centre too.", "The shares of the highest filled and the lowest empty state are means over any states that are degenerate with them. Those within 0.3 eV can differ, since a flatter band nearby can outweigh that state.", "These states are calculated without spin–orbit coupling, which would split Hg 5d and Sn 5p.", "The remaining notes are on the crystal's structure and ground state.", "The gap in r²SCAN+rVV10 is typically 20 to 30% too narrow, by our tests."], "caution": "Some of these results are doubtful; see the notes after them.", "values": {"filled_shells": {"K 3p": {"electrons_per_atom": 6.0, "centre_eV": -13.08, "lower_mark_eV": -13.4, "upper_mark_eV": -12.7}, "Hg 5d": {"electrons_per_atom": 9.9, "centre_eV": -6.34, "lower_mark_eV": -7.0, "upper_mark_eV": -5.3}, "Sn 5s": {"electrons_per_atom": 1.2, "centre_eV": -8.05, "lower_mark_eV": -13.2, "upper_mark_eV": -5.4}, "Sn 5p": {"electrons_per_atom": 2.0, "centre_eV": null, "lower_mark_eV": null, "upper_mark_eV": -2.1}, "S 3p": {"electrons_per_atom": 4.9, "centre_eV": -1.8, "lower_mark_eV": -4.7, "upper_mark_eV": -0.5}}, "shares_within_0.3_eV_of_the_valence_band_top_percent": {"S 3p": 88, "Hg 5d": 6, "Sn 5p": 1, "the rest": 5}, "shares_within_0.3_eV_of_the_conduction_band_bottom_percent": {"S 3p": 35, "Sn 5s": 9, "Hg 5d": 3, "the rest": 52}, "shares_of_the_highest_filled_state_percent": {"S 3p": 88, "Hg 5d": 7, "Sn 5s": 1, "the rest": 4}, "shares_of_the_lowest_empty_state_percent": {"S 3p": 31, "Sn 5s": 8, "Hg 5d": 3, "the rest": 57}}, "structure": {"cell": {"a": 10.028, "b": 8.084, "c": 7.061, "beta": 131.51}, "sites": [["K", "2a", 0, 0, 0], ["K", "2b", 0, 0.8764, 0.5], ["Hg", "2a", 0, 0.5371, 0], ["Sn", "2b", 0, 0.3649, 0.5], ["S", "4c", 0.1685, 0.5462, 0.4454], ["S", "4c", 0.2023, 0.2273, 0.8935]], "relaxed_in": "r²SCAN+rVV10", "starting_structure": "a calculated one from the Alexandria database"}, "ground_state": {"method": "r²SCAN+rVV10", "program": "our DFT code", "energy_above_hull_meV_per_atom": 0, "magnetic_order": "none"}, "notes_on_the_results": {"notes": ["Part of Sn 5p lies far down, among the s bands, which pull its lower mark down to −12.2 eV, and can pull its centre too, which comes out at −5.44 eV, so neither is given as a value.", "The highest energy at which K 3p holds most of the states is −12.81 eV, with no empty range between that and the next filled states.", "The rest of the states lies in shells that aren't named, such as most elements' outer s, or in no orbital, as between the atoms. At the conduction-band bottom it is so large that the named shells are a poor description. Most metals' empty p shells aren't projected on, so their neighbours' counts and shares take in part of that weight.", "The remaining notes are on the crystal's structure and ground state.", "The crystal's relaxation moved far from the starting structure."]}, "run_times": {"this_property": ["Our DFT code, r²SCAN+rVV10 single point with density of states (8 atoms, 5×5×5 k-mesh, 11×11×11 k-mesh for the density of states): 88 s on 16 vCPUs (Intel Xeon)."]}}